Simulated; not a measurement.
{"formula": "FeRh3Ir", "space_group": "P2_1/m", "property": "altermagnetism and spin splitting", "method": {"name": "r²SCAN", "program": "dft", "known_error": "Its classing of a given order agreed with a second analysis for all 137 antiferromagnets in our tests, so it is as sure as the calculated order and structure."}, "notes": ["The values leave out spin–orbit coupling.", "The remaining notes are on the crystal's structure and ground state.", "r²SCAN puts the magnetic metals Cr, Fe and Co too low in energy beside many of their compounds, so one that has been made can seem unstable, most of all where that element is among its competing phases.", "r²SCAN can give a metal moments that are too large, or that the real one lacks, and can choose the wrong order."], "values": {"is_altermagnet": false, "largest_spin_moment_within_a_sphere_μB": 3.3}, "structure": {"cell": {"a": 5.967, "b": 3.809, "c": 5.983, "beta": 89.95}, "sites": [["Fe", "2e", 0.2485, 0.25, 0.2505], ["Rh", "2e", 0.0482, 0.25, 0.6483], ["Rh", "2e", 0.4533, 0.25, 0.8533], ["Rh", "2e", 0.6458, 0.25, 0.4466], ["Ir", "2e", 0.8535, 0.25, 0.0512]], "relaxed_in": "r²SCAN", "starting_structure": "a calculated one from the Alexandria database"}, "ground_state": {"method": "r²SCAN", "program": "dft", "energy_above_hull_meV_per_atom": 32, "magnetic_order": "antiferromagnetic"}, "notes_on_the_results": {"notes": ["In the calculated order, spins are parallel out to 3.81 Å, and opposed in half of the Fe–Fe pairs at 4.62 Å and in half at 4.65 Å. The real crystal's pattern can be another.", "It isn't an altermagnet, since a translation takes one spin's atoms to the other's, which makes the two spins' bands the same at every k-point. None of the orders that were searched is one."]}}